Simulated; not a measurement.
{"formula": "AgFeCl3", "space_group": "C2/m", "property": "magnetic ground state among collinear orders", "method": {"name": "r²SCAN+U+rVV10 (U = 2.5 eV on Fe)", "program": "dft", "known_error": "On oxides and halides with a U in our tests, it told rightly whether a magnet has a net moment or is an antiferromagnet in 158 of 184, missed measured ordered moments by 0.3 μB on average, and gave an order to 10 of 11 that really have none. Its competing phases and elements may have used any of our builds. Put on one zero, their energies agreed within 0.13 meV per atom in nine of ten, but about one magnetic run in fifty ended in another state."}, "notes": ["The moments are spins alone, and a site's is that within a sphere whose radius is about 0.4 of its atom's shortest bond.", "A label such as Cl2 counts that element's sites, in the structure's order.", "In our tests on five chlorides and bromides, the gap in r²SCAN with a U was up to 1.5 eV too narrow."], "caution": "Some of these results are doubtful; see the notes after them.", "structure": {"cell": {"a": 13.072, "b": 3.713, "c": 8.723, "beta": 96.84}, "sites": [["Ag", "4i", 0.0995, 0, 0.4346], ["Fe", "4i", 0.3174, 0, 0.1577], ["Cl", "4i", 0.1425, 0, 0.0214], ["Cl", "4i", 0.2357, 0, 0.6695], ["Cl", "4i", 0.4888, 0, 0.2869]], "relaxed_in": "r²SCAN+U+rVV10 (U = 2.5 eV on Fe)", "starting_structure": "a calculated one from the Alexandria database"}, "values": {"magnetic_order": "antiferromagnetic", "kind_of_order_is_decided_in_this_method": true, "net_moment_μB_per_formula_unit": 0.0, "site_moments_μB": {"Fe": [3.57, -3.57], "Cl2": [0.05, -0.05], "Cl1": [0.09, -0.09], "Cl3": [0.04, -0.04]}, "list_of_orders": [{"order": "the ground state's order (spins opposed in none of the Fe–Fe pairs at 3.60 Å, all at 5.79 Å and all at 6.69 Å)", "energy_meV_per_magnetic_atom": -1.3}, {"order": "spins opposed in none of the Fe–Fe pairs at 3.60 Å, all at 5.79 Å and none at 6.69 Å", "energy_meV_per_magnetic_atom": -1.1}, {"order": "spins opposed in none of the Fe–Fe pairs at 3.60 Å, none at 5.79 Å and all at 6.69 Å", "energy_meV_per_magnetic_atom": -0.8}, {"order": "parallel spins", "energy_meV_per_magnetic_atom": 0}, {"order": "spins opposed in all of the Fe–Fe pairs at 3.60 Å, none at 5.79 Å and all at 6.69 Å", "energy_meV_per_magnetic_atom": 1.3}]}, "ground_state": {"method": "r²SCAN+U+rVV10", "program": "dft", "energy_above_hull_meV_per_atom": 20}, "notes_on_the_results": {"notes": ["By their coarse meshes of k-points, the list's energies can be several meV off.", "The crystal's relaxation moved far from the starting structure.", "The crystal's relaxation began in space group P-1 with 10 atoms in the primitive cell, and ended within 0.03 Å of the higher symmetry of space group C2/m.", "Spins are parallel out to 3.71 Å, and opposed in all of the Fe–Fe pairs at 5.79 Å and in none at 6.37 Å.", "This is the lowest state found from 18 collinear starts. The list's distances and energies, per Fe, are from rougher runs with fewer k-points, on the structure relaxed from parallel spins. With the two compared states relaxed and with the full k-points, this state lies 1.3 meV per Fe below parallel spins. The list leaves out further states, from +1.5 up.", "The electrons with a U may settle in several states, and this is the lowest that a search found in this cell."]}}